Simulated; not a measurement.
{"formula": "AlTe", "space_group": "P6_3/mmc", "property": "band gap under pressure", "method": {"name": "r²SCAN+rVV10, from cells of slightly less and more volume with the shape and atoms relaxed, at 0 K", "program": "dft", "known_error": "In our tests of r²SCAN on nine mostly stiff crystals without moments, the gap's dE/d ln V was on average 1.0 eV from the measured one and its dE/dP 7 meV per GPa, though a soft crystal's error per GPa can be many times that."}, "notes": ["Its molecules, chains or layers are only weakly bound to one another, so the modulus, and any slope per GPa, is rough.", "The slopes leave out spin–orbit coupling, which can change them.", "The remaining notes are on the crystal's structure and ground state.", "Without spin–orbit coupling, a narrow gap in r²SCAN+rVV10 of a compound of Sb, Te, Hg or Tl can be too wide as well as too narrow."], "caution": "Some of these results are doubtful; see the notes after them.", "values": {"gap_slope_with_pressure_meV_per_GPa": -266, "gap_slope_with_log_volume_eV": 5.92, "least_direct_gap_slope_with_log_volume_eV": -0.67, "hydrostatic_bulk_modulus_GPa": 22.2}, "structure": {"cell": {"a": 4.08, "c": 17.404}, "sites": [["Al", "4f", "1/3", "2/3", 0.1764], ["Te", "4f", "1/3", "2/3", 0.6035]], "relaxed_in": "r²SCAN+rVV10", "starting_structure": "a calculated one, made by putting other elements into a structure from the Materials Project or the Crystallography Open Database and relaxing it with the learned potential PET-OMat"}, "ground_state": {"method": "r²SCAN+rVV10", "program": "dft", "energy_above_hull_meV_per_atom": 2, "band_gap_eV": 1.08, "band_gap_with_spin_orbit_eV": 0.99, "magnetic_order": "none"}, "notes_on_the_results": {"notes": ["With 2% less and more volume (steps of 0.02 in ln V), and the shape and atoms relaxed, the pressure changes by +0.49 and −0.40 GPa, which is a bulk modulus of 22.2 GPa. Each 1% of volume changes a by 0.18% and c by 0.65%.", "The r²SCAN+rVV10 gap changes by −121 meV when squeezed and by +116 meV when stretched, so dE/d ln V is 5.92 eV and dE/dP is −266.1 meV per GPa.", "The least direct gap changes by +12 meV when squeezed and by −15 meV when stretched, so its dE/d ln V is −0.67 eV and its dE/dP is 29.9 meV per GPa.", "A slope of under 1 eV in the volume is within the method's error, so even its sign is unsure."]}, "run_times": {"this_property": ["r²SCAN+rVV10 relaxation in a fixed cell, 7 runs (8 atoms, 243 k-points): from 5 s (1 step) to 10 s (4 steps) on 16 vCPUs (AMD EPYC), summing to 52 s.", "r²SCAN+rVV10 single point with band energies, 3 runs (8 atoms, bands at 27 k-points): from 7 s (72 k-points) to 11 s (128 k-points) on 4 vCPUs (AMD EPYC), summing to 25 s.", "Together these used 16 vCPU-minutes."]}}